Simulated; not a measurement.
{"formula": "CaIrGe2Si", "space_group": "I4mm", "property": "relaxed structure and formation energy", "method": {"name": "r²SCAN", "program": "dft", "known_error": "On alloys and other crystals with few anions or none in our tests, it missed measured formation enthalpies by 0.05 eV per atom and volumes by 1.5% on average. Its competing phases and elements may have used any of our builds. Put on one zero, their energies agreed within 0.13 meV per atom in nine of ten, but about one magnetic run in fifty ended in another state."}, "notes": ["A learned potential took the relaxation's first steps, and DFT finished it. No distortion of lower symmetry was looked for, except any that an order of spins or orbitals brings, so the crystal may be unstable against one.", "The values with spin–orbit coupling rest on a further run, with no atom moved. All the others leave it out.", "The hull is built from a list of measured and predicted phases of these elements, in the same method. Most of those were relaxed by a learned potential and then loosely by DFT, which in a few left the potential's cell as it was.", "In our tests the cohesive energies of 22 transition metals missed by 0.4 eV per atom on average, and a compound carries its elements' errors in proportion.", "The states at the Fermi level are averaged over about 0.1 eV.", "The formation energy is relative to fcc Ca, fcc Ir, diamond Ge and diamond Si.", "Our list of phases has no other structure of this formula, so none was compared."], "structure": {"cell": {"a": 4.37, "c": 9.812}, "sites": [["Ca", "2a", 0, 0, 0], ["Ir", "2a", 0, 0, 0.3592], ["Ge", "4b", 0, 0.5, 0.2444], ["Si", "2a", 0, 0, 0.5915]], "relaxed_in": "r²SCAN", "before_relaxation": {"source": "a calculated one from the Open Quantum Materials Database", "space_group": "I4mm", "cell": {"a": 4.386, "c": 9.953}, "sites": [["Ca", "2a", 0, 0, 0], ["Ir", "2a", 0, 0, 0.3596], ["Ge", "4b", 0, 0.5, 0.2431], ["Si", "2a", 0, 0, 0.5904]]}}, "values": {"formation_energy_eV_per_atom": -0.558, "energy_above_hull_meV_per_atom": 121, "cohesive_energy_eV_per_atom": 4.88, "band_gap_eV": 0.0, "states_at_fermi_level_per_eV_per_atom": 0.34, "unenhanced_sommerfeld_coefficient_mJ_per_K2_per_mol_of_atoms": 0.79, "density_g_per_cm3": 7.19, "volume_Å3_per_atom": 18.74, "magnetic_order": "none", "formation_energy_with_spin_orbit_eV_per_atom": -0.554, "band_gap_with_spin_orbit_eV": 0.0, "states_at_fermi_level_with_spin_orbit_per_eV_per_atom": 0.34, "dimensions_of_bonding": 3, "is_polar": true, "nearest_neighbours_Å": {"Ir–Si": 2.28, "Ir–Ge": 2.46, "Ca–Si": 3.22}, "neighbours": {"Ca": "4 Si at 3.22 Å, 8 Ge (4 at 3.24 and 4 at 3.33 Å) and 4 Ir at 3.38 Å", "Ir": "1 Si at 2.28 Å, 4 Ge at 2.46 Å and 4 Ca at 3.38 Å", "Ge": "2 Ir at 2.46 Å, 2 Si at 2.65 Å, 4 Ge at 3.09 Å and 4 Ca (2 at 3.24 and 2 at 3.33 Å) [distorted cuboctahedron]", "Si": "1 Ir at 2.28 Å, 4 Ge at 2.65 Å and 4 Ca at 3.22 Å"}, "lowest_mixture_of_other_formulas": [{"formula": "CaIr2Si2", "space_group": "I4/mmm", "share_of_atoms": 0.5, "formation_energy_eV_per_atom": -1.022, "structure_is_by_analogy": true}, {"formula": "CaGe2", "space_group": "R-3m", "share_of_atoms": 0.3, "formation_energy_eV_per_atom": -0.56, "structure_is_from": "the Materials Project"}, {"formula": "Ge", "share_of_atoms": 0.2}], "energy_above_that_mixture_meV_per_atom": 121}, "notes_on_the_results": {"notes": ["No lower state came from starting with parallel or opposed spins."]}, "run_times": {"relaxation_and_ground_state": ["The learned potential PET-MAD, first guess at the structure, which DFT may not use (5 atoms): 12 s on 4 vCPUs (Intel Xeon).", "r²SCAN single point, 10 runs: from 6 s (5 atoms, 400 k-points, light settings) to 20 s (10 atoms, 216 k-points, spin-polarised, light settings) on 4 vCPUs (AMD EPYC), summing to 1.7 min.", "r²SCAN single point (10 atoms, 256 k-points, spin-polarised, light settings): 10 s on 16 vCPUs (AMD EPYC).", "r²SCAN relaxation (5 atoms, 400 k-points, 5 steps): 13 s on 4 vCPUs (AMD EPYC).", "r²SCAN single point with band energies (5 atoms, 512 k-points, bands at 199 k-points): 20 s on 4 vCPUs (AMD EPYC).", "r²SCAN single point with density of states (5 atoms, 243 k-points, 1,944-point k-mesh for the density of states): 14 s on 4 vCPUs (AMD EPYC).", "r²SCAN+SOC single point with density of states (5 atoms, 243 k-points, 1,944-point k-mesh for the density of states): 13 s on 16 vCPUs (AMD EPYC).", "Together these used 17 vCPU-minutes."]}}